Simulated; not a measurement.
{"formula": "C17H8AgF3N2O3S", "space_group": "P-1", "property": "relaxed structure and formation energy", "method": {"name": "r²SCAN+rVV10", "program": "dft", "known_error": "On molecular and organic crystals with hydrogen in our tests, none with a Hubbard U, it put 14 formation energies 0.1 eV per atom below their measured enthalpies, and made volumes 5% too small, on average. Its competing phases and elements may have used any of our builds. Put on one zero, their energies agreed within 0.13 meV per atom in nine of ten, but about one magnetic run in fifty ended in another state."}, "notes": ["The hull is built from a list of measured and predicted phases of these elements, in the same method. Most of those were relaxed by a learned potential and then loosely by DFT, which in a few left the potential's cell as it was.", "In our tests the cohesive energies of 22 transition metals missed by 0.4 eV per atom on average, and a compound carries its elements' errors in proportion.", "The formation energy leaves out zero-point energy, which matters with so much hydrogen.", "The cohesive energy is relative to free atoms, and not to free molecules.", "An organic compound can lie far above the hull and still keep, since its bonds change only over high barriers.", "The groups are judged by their atoms' distances, and leave out bonds to metals.", "A label such as C1 counts that element's sites, in the structure's order.", "The formation energy is relative to fcc Ag, graphite, O₂ molecules, N₂ molecules, H₂ molecules, orthorhombic S₈ and F₂ molecules.", "Our list of phases has no other structure of this formula, so none was compared.", "r²SCAN+rVV10 puts Cu's and Ag's filled d levels too high, so such a compound's gap is typically 0.6 to 1.1 eV too narrow, and can close."], "structure": {"cell": {"a": 8.872, "b": 10.059, "c": 10.256, "alpha": 63.74, "beta": 83.35, "gamma": 88.45}, "sites": [["Ag", "2i", 0.17, 0.1909, 0.0054], ["C", "2i", 0.0139, 0.3482, 0.2852], ["C", "2i", 0.0084, 0.7989, 0.4542], ["C", "2i", 0.0444, 0.7769, 0.5918], ["C", "2i", 0.0875, 0.3, 0.5606], ["C", "2i", 0.0746, 0.9213, 0.3268], ["C", "2i", 0.1072, 0.4495, 0.2978], ["C", "2i", 0.1468, 0.425, 0.4353], ["C", "2i", 0.2456, 0.5229, 0.4519], ["C", "2i", 0.3303, 0.5998, 0.4761], ["C", "2i", 0.3451, 0.5007, 0.7751], ["C", "2i", 0.3857, 0.8129, 0.0092], ["C", "2i", 0.3866, 0.1782, 0.3752], ["C", "2i", 0.3942, 0.1263, 0.5246], ["C", "2i", 0.4247, 0.6779, 0.5216], ["C", "2i", 0.4334, 0.6264, 0.6737], ["C", "2i", 0.4717, 0.3026, 0.276], ["C", "2i", 0.4866, 0.1973, 0.5761], ["O", "2i", 0.0927, 0.813, 0.0534], ["O", "2i", 0.2098, 0.8272, 0.8186], ["O", "2i", 0.226, 0.0419, 0.8692], ["N", "2i", 0.1306, 0.0208, 0.2239], ["N", "2i", 0.2732, 0.398, 0.8589], ["H", "2i", 0.0161, 0.6336, 0.8208], ["H", "2i", 0.1152, 0.2797, 0.6677], ["H", "2i", 0.1188, 0.8542, 0.6023], ["H", "2i", 0.1494, 0.5487, 0.202], ["H", "2i", 0.3139, 0.1227, 0.3356], ["H", "2i", 0.3276, 0.0294, 0.6032], ["H", "2i", 0.4662, 0.3454, 0.1596], ["H", "2i", 0.4888, 0.1573, 0.6925], ["S", "2i", 0.2079, 0.8815, 0.9279], ["F", "2i", 0.39, 0.6646, 0.0624], ["F", "2i", 0.3991, 0.8483, 0.1183], ["F", "2i", 0.5061, 0.8714, 0.9083]], "relaxed_in": "r²SCAN+rVV10", "before_relaxation": {"source": "a measured one from the Crystallography Open Database", "space_group": "P-1", "cell": {"a": 9.122, "b": 10.171, "c": 10.537, "alpha": 63.7, "beta": 84.25, "gamma": 89.7}, "sites": [["Ag", "2i", 0.1682, 0.1861, 0.0004], ["C", "2i", 0.0058, 0.3438, 0.2965], ["C", "2i", 0.0172, 0.8041, 0.4509], ["C", "2i", 0.0539, 0.7797, 0.585], ["C", "2i", 0.0796, 0.2924, 0.5643], ["C", "2i", 0.0834, 0.9277, 0.3255], ["C", "2i", 0.1, 0.4415, 0.3102], ["C", "2i", 0.1395, 0.4161, 0.4439], ["C", "2i", 0.24, 0.5131, 0.4617], ["C", "2i", 0.3235, 0.5887, 0.4839], ["C", "2i", 0.3492, 0.4947, 0.7738], ["C", "2i", 0.3748, 0.8088, 0.008], ["C", "2i", 0.3897, 0.1813, 0.3849], ["C", "2i", 0.4022, 0.1329, 0.5283], ["C", "2i", 0.4204, 0.6699, 0.5248], ["C", "2i", 0.434, 0.6227, 0.6703], ["C", "2i", 0.471, 0.3038, 0.285], ["C", "2i", 0.4949, 0.2068, 0.5736], ["O", "2i", 0.0927, 0.805, 0.0437], ["O", "2i", 0.2123, 0.8323, 0.8148], ["O", "2i", 0.2235, 0.0344, 0.8764], ["N", "2i", 0.1351, 0.0247, 0.2251], ["N", "2i", 0.281, 0.3941, 0.8557], ["H", "2i", 0.0165, 0.6447, 0.7925], ["H", "2i", 0.1065, 0.2714, 0.6547], ["H", "2i", 0.1161, 0.8463, 0.5913], ["H", "2i", 0.1383, 0.5288, 0.2274], ["H", "2i", 0.3284, 0.1325, 0.3527], ["H", "2i", 0.3446, 0.0522, 0.594], ["H", "2i", 0.4703, 0.3366, 0.1886], ["H", "2i", 0.4988, 0.1713, 0.6681], ["S", "2i", 0.2065, 0.8774, 0.926], ["F", "2i", 0.3795, 0.6638, 0.0546], ["F", "2i", 0.3851, 0.8378, 0.1178], ["F", "2i", 0.4934, 0.8692, 0.9153]]}}, "values": {"formation_energy_eV_per_atom": -0.214, "energy_above_hull_meV_per_atom": 387, "cohesive_energy_eV_per_atom": 5.26, "band_gap_eV": 2.58, "gap_is_direct": false, "least_direct_gap_eV": 2.63, "density_g_per_cm3": 1.98, "volume_Å3_per_atom": 11.64, "magnetic_order": "none", "covalent_groups_of_non_metals_per_formula_unit": {"C16H8N2": 1, "CF3O3S": 1}, "dimensions_of_bonding": 0, "is_polar": false, "nearest_neighbours_Å": {"C–H": 1.08, "C–N": 1.15, "C–C": 1.21, "C–F": 1.33, "O–S": 1.45, "Ag–N": 2.11}, "neighbours": {"Ag": "2 N at 2.11 and 2.13 Å (148° apart) and 2 O at 2.47 and 2.48 Å [AgN₂O₂, with angles of 84 to 148°]", "C1, C3, C4, C6, C12, C13, C16 and C17": "1 H at 1.08 Å and 2 C at 1.38 to 1.41 Å (C–C–C 119 to 121°)", "C2, C7, C14 and C15": "3 C at 1.39 to 1.42 Å", "C5 and C10": "1 N at 1.15 to 1.16 Å and 1 C at 1.41 to 1.42 Å (N–C–C 179 to 180°)", "C8 and C9": "2 C (1 at 1.21 and 1 at 1.41 Å) (173 to 176° apart)", "C11": "3 F (1 at 1.33 and 2 at 1.34 Å) and 1 S at 1.84 Å", "O1 and O3": "1 S at 1.46 Å and 1 Ag at 2.47 to 2.48 Å (S–O–Ag 116 to 126°)", "O2": "1 S at 1.45 Å", "N1 and N2": "1 C at 1.15 to 1.16 Å and 1 Ag at 2.11 to 2.13 Å (C–N–Ag 161 to 171°)", "H1, H2, H3, H4, H5, H6, H7 and H8": "1 C at 1.08 Å", "S": "3 O (1 at 1.45 and 2 at 1.46 Å) and 1 C at 1.84 Å", "F1, F2 and F3": "1 C at 1.33 to 1.34 Å"}, "lowest_mixture_of_other_formulas": [{"formula": "C", "share_of_atoms": 0.436}, {"formula": "NH4HF2", "space_group": "Pmna", "share_of_atoms": 0.343, "formation_energy_eV_per_atom": -1.183, "structure_is_from": "the Materials Project"}, {"formula": "CO2", "space_group": "Pa-3", "share_of_atoms": 0.107, "formation_energy_eV_per_atom": -1.384, "structure_is_from": "the Materials Project"}, {"formula": "C3H3O3N3", "space_group": "C2/c", "share_of_atoms": 0.057, "formation_energy_eV_per_atom": -0.711, "structure_is_from": "the Materials Project"}, {"formula": "AgS2", "space_group": "Pa-3", "share_of_atoms": 0.029, "formation_energy_eV_per_atom": -0.093, "structure_is_by_analogy": true}, {"formula": "Ag2S", "space_group": "P2_1/c", "share_of_atoms": 0.029, "formation_energy_eV_per_atom": -0.107, "structure_is_from": "the Materials Project"}], "energy_above_that_mixture_meV_per_atom": 387}, "measured": ["Measured at 198 K: a = 9.122 Å, b = 10.171 Å, c = 10.537 Å, α = 63.70°, β = 84.25° and γ = 89.70° (Journal of the American Chemical Society, 1997; COD 4117046). The relaxed volume is 6.5% smaller. In the measured cell, the relaxed fractional coordinates put every atom but H within 0.17 Å of its measured place, and every H within 0.29 Å. A measured place of H is often rough, above all where it was found with X-rays, which hardly see H and put it too near the atom that it is bonded to."], "notes_on_the_results": {"notes": ["DFT reaches this structure both by itself and after a learned potential has taken the relaxation's first steps. No distortion of lower symmetry was looked for, except any that an order of spins or orbitals brings, so the crystal may be unstable against one.", "Its volume ends 6% smaller than in the measured structure from which it began. The calculation leaves out thermal and zero-point expansion.", "Through its 2 O and 2 N, Ag shares corners with 2 S. Through its 3 O, S shares corners with 2 Ag. That count leaves out C and F.", "The strongest bonds, judged by their lengths, form separate Ag₂C₃₄O₆N₄H₁₆S₂F₆ groups, and the shortest contact between those is H–F at 2.26 Å. Between atoms other than H it is F–F at 2.85 Å.", "No moments survive from a start with parallel spins.", "The band gap is indirect, from a point near k = (0, 0.25, −0.33) to the zone-boundary point k = (0.5, 0.5, 0.5). The least direct gap lies at the zone-boundary point k = (0.5, 0.5, 0.5). Here k is in the reciprocal axes of the conventional cell."]}, "run_times": {"relaxation_and_ground_state": ["The learned potential PET-MAD, first guess at the structure, which DFT may not use (70 atoms): 33 s on 4 vCPUs (AMD EPYC).", "r²SCAN+rVV10 single point, 2 runs (70 atoms, 18 k-points, spin-polarised): 28 to 39 s each on 16 vCPUs (Intel Xeon).", "r²SCAN+rVV10 relaxation, 4 runs (70 atoms): from 24 s (18 k-points, 2 steps) to 76 s (8 k-points, 15 steps) on 16 vCPUs, summing to 3.4 min.", "r²SCAN+rVV10 single point with band energies, 2 runs (70 atoms, 18 k-points, bands at 38 k-points): 40 to 46 s each on 16 vCPUs (Intel Xeon).", "Together these used 97 vCPU-minutes."]}}